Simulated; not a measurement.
{"material": "Ni(111) on BaO-ended BaSnO₃(001) (cubic perovskite structure)", "family": "metal films on oxides and halides", "design": {"metal": "Ni(111)", "substrate": "BaSnO3(001):BaO"}, "interface": "Ni(111) on BaO-ended BaSnO₃(001) (cubic perovskite structure)", "metal_structure": "fcc", "model": "A clean film on a clean face, at 0 K. It is strained to a common cell with at least six of its atoms to a layer, and never to a smaller one or a multiple of that, even where the two lattices match, so it usually meets the face at many different sites. The work of adhesion is the work to part them, or twice the metal's surface energy if that is less. The contact angle follows from it by the Young–Dupré equation.", "method": "r²SCAN+rVV10 with PAW at 450 eV, in the DFT code. The learned potential PET-MAD searched for the face's reconstruction and the film's placing, and DFT relaxed the lowest that it found, with the ceramic's lower half held and the film's outer layers rigid. There is no dipole correction. Each material's crystal and surface energy, and an insulator's band edges, were calculated once beforehand, and aren't among this design's timed runs.", "check_against_measurements": {"summary": "The work of adhesion was compared with published wetting, mostly read at second hand (Harding 1970, Ogino 1973, Li 1992, Gladkikh 2015, and others). Nearly all is of liquid drops, whose works were divided by 0.78, the median ratio of the liquids' measured tensions to the calculated surface energies. On 46 pairs, changes were 0.73 J/m² off, against 0.84 for predicting none, but changes of substrate alone were no better than predicting none, and Fe, Co and Ni on silica came out about 1 J/m² too low. So the least change is supported only for a change of metal. A single contact angle, fitted to all pairs, does better, at 0.60. Pairs that reacted in the laboratory were left out, though some are allowed here, such as Ti on MgO. The angle was not scored, and the height and the barrier are unchecked. Three pairs that were found later, on Y₂O₃ and BaTiO₃, were missed by 0.4 to 0.6 J/m², and leave those figures nearly as they are. Only 16 of the listed crystals were compared, so the rest are unchecked, as are films of Sb, Bi and compounds.", "properties": {"work of adhesion": {"bar": "missed, with an error in a change of 0.73 J/m² where at most 0.45 was allowed, and 73% of signs right where 80% were needed", "least_change_taken_as_resolved": "0.8 J/m²"}}, "failed": {"a work of adhesion's change between two substrates": "an error in a change of 0.68 J/m², against a bar of 0.45 and 0.60 for predicting no change"}}, "warnings": ["A barrier below about 1 eV may be no barrier at all, since r²SCAN's Fermi level stops near its own conduction edge, which lies up to 0.8 eV below HSE06's.", "The pair was screened for reactions by a potential with no spin, which can miss this metal's."], "caution": "Some of these results are doubtful; see the notes after them.", "work_of_adhesion_J_per_m2": 0.89, "work_to_part_J_per_m2": 0.89, "work_to_part_before_sides_relax_J_per_m2": 1.63, "work_to_part_by_PET_MAD_J_per_m2": 0.71, "given_back_as_sides_relax_J_per_m2": {"film": 0.66, "ceramic": 0.08}, "contact_angle_degrees": 130, "metal_surface_energy_J_per_m2": 2.47, "ceramic_surface_energy_mean_of_both_faces_J_per_m2": 1.4, "first_layer_above_highest_ceramic_atom_angstrom": 2.5, "first_layer_to_nearest_ceramic_atom": {"Ni–Ba": {"least_angstrom": 2.97, "mean_angstrom": 3.25, "film_atoms": 20, "film_atoms_near_the_least": 14, "near_means_within_angstrom": 0.35}, "Ni–O": {"least_angstrom": 1.95, "mean_angstrom": 3.0, "film_atoms": 20, "film_atoms_near_the_least": 5, "near_means_within_angstrom": 0.35}, "Ni–Sn": {"least_angstrom": 4.04, "mean_angstrom": 4.91, "film_atoms": 20, "film_atoms_near_the_least": 5, "near_means_within_angstrom": 0.35}}, "in_the_top_angstrom_of_a_cell_of_the_bare_face": "1 O and 1 Ba", "area_angstrom2": 101.8, "film_principal_strains": [0.0424, -0.0618], "angle_as_laid_between_film_shortest_in_plane_bond_and_face_shortest_repeat_degrees": 14.0, "k_mesh": [3, 3, 1], "electron_barrier_with_HSE06_edges_eV": -0.07, "ceramic_HSE06_gap_on_its_mesh_eV": 2.64, "barrier_range_over_the_middle_atoms_eV": 0.56, "barrier_definition": "The bulk's HSE06 conduction edge, lined up on the electrostatic potential at the slab's middle atoms, less the slab's r²SCAN+rVV10 Fermi level. The range is the span of those atoms' line-ups. That span is between single sites of a thin, relaxed slab, and isn't the mean's error. In 173 test designs the innermost atoms alone moved the mean by at most about 0.25 eV.", "bulk_HSE06_and_r2SCAN_edges_seconds_on_16_CPUs": 5, "structure_relaxed_by_PET_MAD": {"cell_angstrom": [[4.118, 8.237, 0.0], [-8.237, 8.237, 0.0], [0.0, 0.0, 25.841]], "elements": ["Ba", "Ba", "Ba", "Ba", "Ba", "Ba", "O", "O", "O", "O", "O", "O", "Sn", "Sn", "Sn", "Sn", "Sn", "Sn", "O", "O", "O", "O", "O", "O", "O", "O", "O", "O", "O", "O", "Ba", "Ba", "Ba", "Ba", "Ba", "Ba", "O", "O", "O", "O", "O", "O", "Sn", "Sn", "Sn", "Sn", "Sn", "Sn", "O", "O", "O", "O", "O", "O", "O", "O", "O", "O", "O", "O", "Ni", "Ni", "Ni", "Ni", "Ni", "Ni", "Ni", "Ni", "Ni", "Ni", "Ni", "Ni", "Ni", "Ni", "Ni", "Ni", "Ni", "Ni", "Ni", "Ni", "Ni", "Ni", "Ni", "Ni", "Ni", "Ni", "Ni", "Ni", "Ni", "Ni", "Ni", "Ni", "Ni", "Ni", "Ni", "Ni", "Ni", "Ni", "Ni", "Ni", "Ni", "Ni", "Ni", "Ni", "Ni", "Ni", "Ni", "Ni", "Ni", "Ni", "Ni", "Ni", "Ni", "Ni", "Ni", "Ni", "Ni", "Ni", "Ni", "Ni", "Ni", "Ni", "Ni", "Ni", "Ni", "Ni", "Ni", "Ni", "Ni", "Ni", "Ni", "Ni", "Ni", "Ni", "Ni", "Ni", "Ni", "Ni", "Ni", "Ni"], "positions_angstrom": [[-4.036, 4.158, 11.489], [-4.072, 8.199, 11.574], [-4.148, 12.343, 11.533], [-0.024, -0.014, 11.546], [-0.04, 4.171, 11.576], [-0.056, 8.213, 11.58], [2.008, 10.328, 11.798], [-2.042, 6.185, 11.613], [-2.085, 10.409, 11.788], [-1.972, 14.323, 11.784], [-6.26, 10.213, 11.769], [2.155, 6.186, 11.806], [-2.068, 2.056, 9.602], [-2.045, 6.189, 9.589], [-2.065, 10.317, 9.604], [-6.161, 6.168, 9.598], [-6.196, 10.278, 9.609], [2.074, 6.177, 9.603], [-0.004, 10.292, 9.663], [-4.124, 6.189, 9.588], [-4.138, 10.29, 9.678], [-4.105, 14.409, 9.657], [-0.013, 2.048, 9.666], [0.043, 6.191, 9.638], [-2.032, 4.099, 9.596], [-2.054, 8.28, 9.643], [-2.065, 12.358, 9.61], [-6.182, 8.22, 9.675], [2.049, 4.108, 9.685], [2.062, 8.238, 9.683], [-4.118, 4.118, 7.528], [-4.118, 8.237, 7.528], [-4.118, 12.355, 7.528], [0.0, 0.0, 7.528], [-0.0, 4.118, 7.528], [-0.0, 8.237, 7.528], [-2.059, 2.059, 7.528], [-2.059, 6.178, 7.528], [-2.059, 10.296, 7.528], [-6.178, 6.178, 7.528], [-6.178, 10.296, 7.528], [2.059, 6.178, 7.528], [-2.059, 2.059, 5.517], [-2.059, 6.177, 5.517], [-2.059, 10.295, 5.517], [-6.177, 6.177, 5.517], [-6.177, 10.295, 5.517], [2.059, 6.177, 5.517], [0.0, 10.296, 5.5], [-4.118, 6.177, 5.5], [-4.118, 10.296, 5.5], [-4.118, 14.414, 5.5], [0.0, 2.059, 5.5], [0.0, 6.177, 5.5], [-2.059, 4.118, 5.5], [-2.059, 8.236, 5.5], [-2.059, 12.354, 5.5], [-6.177, 8.236, 5.5], [-6.177, 12.354, 5.5], [2.06, 8.236, 5.5], [-2.184, 10.91, 13.609], [-2.886, 8.694, 14.438], [0.508, 14.534, 14.387], [-0.037, 12.04, 14.399], [-3.725, 12.836, 14.476], [-4.395, 10.456, 14.429], [-1.198, 16.295, 14.425], [-1.715, 13.952, 13.621], [-5.689, 14.405, 13.657], [-6.089, 12.132, 14.357], [-2.414, 18.192, 13.584], [-3.444, 15.27, 14.441], [-7.113, 16.107, 14.449], [-7.836, 13.685, 14.477], [-4.253, 19.448, 14.465], [-4.877, 17.101, 14.451], [-0.481, 9.59, 14.454], [-9.5, 15.305, 14.402], [-6.017, 21.114, 14.355], [-6.463, 18.681, 13.664], [-1.668, 12.378, 16.054], [-2.181, 9.962, 16.276], [-2.811, 7.377, 16.379], [0.67, 13.169, 16.374], [-3.225, 14.036, 16.429], [-3.878, 11.539, 16.428], [-4.431, 9.044, 16.388], [-0.999, 14.792, 16.265], [-4.929, 15.649, 16.305], [-5.465, 13.253, 16.272], [-6.124, 10.631, 16.195], [-2.633, 16.488, 16.332], [-6.533, 17.376, 16.306], [-7.144, 14.832, 16.406], [-7.699, 12.338, 16.412], [-4.244, 18.126, 16.427], [-8.183, 19.005, 16.401], [-8.795, 16.476, 16.369], [-9.393, 13.962, 16.371], [-5.914, 19.74, 16.259], [-0.754, 13.459, 18.339], [-1.372, 10.988, 18.339], [-1.99, 8.517, 18.339], [-2.608, 6.046, 18.339], [-2.402, 15.106, 18.339], [-3.019, 12.635, 18.339], [-3.637, 10.164, 18.339], [-4.255, 7.694, 18.339], [-4.049, 16.754, 18.339], [-4.667, 14.283, 18.339], [-5.284, 11.812, 18.339], [-5.902, 9.341, 18.339], [-5.696, 18.401, 18.339], [-6.314, 15.93, 18.339], [-6.932, 13.459, 18.339], [-7.549, 10.988, 18.339], [-7.344, 20.048, 18.339], [-7.961, 17.577, 18.339], [-8.579, 15.106, 18.339], [-9.197, 12.635, 18.339], [-2.676, 11.263, 20.341], [-3.294, 8.792, 20.341], [0.207, 14.557, 20.341], [-0.411, 12.086, 20.341], [-4.323, 12.91, 20.341], [-4.941, 10.439, 20.341], [-1.441, 16.205, 20.341], [-2.058, 13.734, 20.341], [-5.971, 14.557, 20.341], [-6.588, 12.086, 20.341], [-3.088, 17.852, 20.341], [-3.706, 15.381, 20.341], [-7.618, 16.205, 20.341], [-8.236, 13.734, 20.341], [-4.735, 19.499, 20.341], [-5.353, 17.028, 20.341], [-1.029, 9.615, 20.341], [-9.883, 15.381, 20.341], [-6.383, 21.147, 20.341], [-7.0, 18.676, 20.341]]}, "structure_relaxed_by_DFT": {"cell_angstrom": [[4.118, 8.237, 0.0], [-8.237, 8.237, 0.0], [0.0, 0.0, 25.841]], "elements": ["Ba", "Ba", "Ba", "Ba", "Ba", "Ba", "O", "O", "O", "O", "O", "O", "Sn", "Sn", "Sn", "Sn", "Sn", "Sn", "O", "O", "O", "O", "O", "O", "O", "O", "O", "O", "O", "O", "Ba", "Ba", "Ba", "Ba", "Ba", "Ba", "O", "O", "O", "O", "O", "O", "Sn", "Sn", "Sn", "Sn", "Sn", "Sn", "O", "O", "O", "O", "O", "O", "O", "O", "O", "O", "O", "O", "Ni", "Ni", "Ni", "Ni", "Ni", "Ni", "Ni", "Ni", "Ni", "Ni", "Ni", "Ni", "Ni", "Ni", "Ni", "Ni", "Ni", "Ni", "Ni", "Ni", "Ni", "Ni", "Ni", "Ni", "Ni", "Ni", "Ni", "Ni", "Ni", "Ni", "Ni", "Ni", "Ni", "Ni", "Ni", "Ni", "Ni", "Ni", "Ni", "Ni", "Ni", "Ni", "Ni", "Ni", "Ni", "Ni", "Ni", "Ni", "Ni", "Ni", "Ni", "Ni", "Ni", "Ni", "Ni", "Ni", "Ni", "Ni", "Ni", "Ni", "Ni", "Ni", "Ni", "Ni", "Ni", "Ni", "Ni", "Ni", "Ni", "Ni", "Ni", "Ni", "Ni", "Ni", "Ni", "Ni", "Ni", "Ni", "Ni", "Ni"], "positions_angstrom": [[-4.052, 4.144, 11.451], [-4.086, 8.2, 11.54], [-4.164, 12.343, 11.493], [-0.029, -0.028, 11.497], [-0.043, 4.155, 11.547], [-0.042, 8.217, 11.553], [1.999, 10.324, 11.726], [-2.053, 6.177, 11.593], [-2.099, 10.417, 11.732], [-1.99, 14.322, 11.714], [-6.26, 10.22, 11.725], [2.14, 6.186, 11.733], [-2.075, 2.056, 9.606], [-2.05, 6.187, 9.582], [-2.074, 10.316, 9.616], [-6.167, 6.162, 9.598], [-6.204, 10.274, 9.615], [2.065, 6.174, 9.607], [-0.013, 10.289, 9.611], [-4.124, 6.187, 9.55], [-4.147, 10.286, 9.63], [-4.112, 14.406, 9.602], [-0.02, 2.045, 9.616], [0.029, 6.188, 9.599], [-2.04, 4.103, 9.557], [-2.061, 8.273, 9.613], [-2.073, 12.355, 9.554], [-6.19, 8.215, 9.625], [2.035, 4.104, 9.635], [2.052, 8.236, 9.625], [-4.118, 4.118, 7.528], [-4.118, 8.237, 7.528], [-4.118, 12.355, 7.528], [0.0, 0.0, 7.528], [0.0, 4.118, 7.528], [0.0, 8.237, 7.528], [-2.059, 2.059, 7.528], [-2.059, 6.178, 7.528], [-2.059, 10.296, 7.528], [-6.178, 6.178, 7.528], [-6.178, 10.296, 7.528], [2.059, 6.178, 7.528], [-2.059, 2.059, 5.517], [-2.059, 6.177, 5.517], [-2.059, 10.295, 5.517], [-6.177, 6.177, 5.517], [-6.177, 10.295, 5.517], [2.059, 6.177, 5.517], [0.0, 10.296, 5.5], [-4.118, 6.177, 5.5], [-4.118, 10.296, 5.5], [-4.118, 14.414, 5.5], [0.0, 2.059, 5.5], [0.0, 6.177, 5.5], [-2.059, 4.118, 5.5], [-2.059, 8.236, 5.5], [-2.059, 12.354, 5.5], [-6.177, 8.236, 5.5], [-6.177, 12.354, 5.5], [2.06, 8.236, 5.5], [-2.231, 11.032, 13.642], [-2.908, 8.754, 14.435], [0.494, 14.555, 14.39], [-0.062, 12.07, 14.4], [-3.808, 12.88, 14.483], [-4.47, 10.466, 14.435], [-1.175, 16.292, 14.427], [-1.732, 13.884, 13.629], [-5.669, 14.44, 13.691], [-6.156, 12.129, 14.37], [-2.51, 18.132, 13.612], [-3.401, 15.311, 14.444], [-7.15, 16.142, 14.461], [-7.85, 13.731, 14.478], [-4.297, 19.466, 14.476], [-4.879, 17.119, 14.447], [-0.55, 9.618, 14.453], [-9.536, 15.334, 14.412], [-6.029, 21.124, 14.358], [-6.526, 18.673, 13.691], [-1.635, 12.392, 16.111], [-2.163, 9.959, 16.314], [-2.79, 7.401, 16.39], [0.695, 13.186, 16.388], [-3.2, 14.052, 16.444], [-3.846, 11.553, 16.432], [-4.413, 9.073, 16.403], [-0.962, 14.817, 16.298], [-4.892, 15.661, 16.311], [-5.448, 13.256, 16.298], [-6.103, 10.669, 16.263], [-2.599, 16.511, 16.344], [-6.495, 17.382, 16.329], [-7.124, 14.846, 16.428], [-7.69, 12.366, 16.423], [-4.228, 18.145, 16.445], [-8.155, 19.013, 16.408], [-8.762, 16.502, 16.375], [-9.376, 13.988, 16.387], [-5.891, 19.774, 16.297], [-0.698, 13.473, 18.372], [-1.316, 11.002, 18.372], [-1.933, 8.531, 18.372], [-2.551, 6.06, 18.372], [-2.345, 15.12, 18.372], [-2.963, 12.649, 18.372], [-3.581, 10.178, 18.372], [-4.198, 7.707, 18.372], [-3.993, 16.768, 18.372], [-4.61, 14.297, 18.372], [-5.228, 11.826, 18.372], [-5.846, 9.355, 18.372], [-5.64, 18.415, 18.372], [-6.258, 15.944, 18.372], [-6.875, 13.473, 18.372], [-7.493, 11.002, 18.372], [-7.287, 20.062, 18.372], [-7.905, 17.591, 18.372], [-8.523, 15.12, 18.372], [-9.14, 12.649, 18.372], [-2.62, 11.277, 20.373], [-3.238, 8.806, 20.373], [0.263, 14.571, 20.373], [-0.355, 12.1, 20.373], [-4.267, 12.924, 20.373], [-4.885, 10.453, 20.373], [-1.384, 16.218, 20.373], [-2.002, 13.748, 20.373], [-5.914, 14.571, 20.373], [-6.532, 12.1, 20.373], [-3.032, 17.866, 20.373], [-3.649, 15.395, 20.373], [-7.562, 16.218, 20.373], [-8.18, 13.748, 20.373], [-4.679, 19.513, 20.373], [-5.297, 17.042, 20.373], [-0.972, 9.629, 20.373], [-9.827, 15.395, 20.373], [-6.326, 21.16, 20.373], [-6.944, 18.69, 20.373]]}, "notes_on_the_results": {"known_limit": "The size of a negative barrier is unsure. Such a value says only that this method finds no barrier, with r²SCAN+rVV10's Fermi level above even HSE06's bulk conduction edge. On this face the value doesn't converge with the slab's thickness, as the ceramic's edge slopes right through the slab, perhaps because the film charges its tin-ended far face. "}, "run_times": ["search of a film's placings with PET-MAD (140 atoms): 118 s on 16 vCPUs (AMD EPYC).", "r²SCAN+rVV10 relaxation of a slab (140 atoms): 1,508 s on 60 vCPUs (AMD EPYC).", "r²SCAN+rVV10 relaxation of a slab, 4 runs (60 to 80 atoms): 46 to 3,460 s each on 16 vCPUs (AMD EPYC).", "r²SCAN+rVV10 levels of a slab (140 atoms): 224 s on 60 vCPUs (Intel Xeon)."]}